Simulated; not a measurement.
{"formula": "CoSO4·H2O", "space_group": "C2/c", "property": "phonon spectrum", "method": {"name": "harmonic phonons by finite displacements in r²SCAN+U", "program": "The DFT code for the forces and phonopy 4.13 for the interpolation, with our own scripts for the force constants and sums", "known_error": "In our tests of r²SCAN on magnetic insulators, mostly with a U, the highest optical frequency at Γ, without any longitudinal shift, was typically 1% from the measured one and at worst 35% (17 crystals), and the entropy, which lacks the spins' part, up to 22% too low (4)."}, "notes": ["The force constants are from frozen waves at 6 distinct wavevectors, on a superlattice that is at least 10 Å across.", "The LO–TO splitting is from Born charges and ε∞ found by perturbation theory with PBEsol+U, on the crystal as relaxed in PBEsol+U, with a U of 3.32 eV on Co, so the longitudinal modes and the highest frequency are less sure than the rest.", "The optical frequencies at Γ are without the shift of the longitudinal modes.", "The sums over the modes are given whether or not the crystal survives to each temperature, and leave out anharmonicity, thermal expansion and the spins' part.", "An instability between the calculated wavevectors could be missed, as could a weak one to a uniform strain.", "The Debye temperature is that of a Debye spectrum with the same mean frequency, and can lie far from the usual one, which rests on the sound waves.", "Wavevectors q are in the reciprocal axes of the conventional cell. After ≡ comes the shortest equivalent one.", "The remaining notes are on the crystal's structure and ground state.", "In our tests on oxides, the gap in r²SCAN with a U missed measured ones by 0.5 eV on average, and was about as often too wide as too narrow.", "r²SCAN+U can choose the wrong magnetic order, or give one to a crystal that really has none."], "caution": "Some of these results are doubtful; see the notes after them.", "values": {"has_imaginary_modes": false, "highest_frequency_cm-1": 3450, "optical_frequencies_at_gamma_cm-1": [59, 108, 109, 117, 131, 164, 173, 183, 186, 217, 222, 225, 233, 240, 281, 285, 287, 299, 337, 340, 345, 414, 424, 504, 531, 569, 578, 601, 609, 614, 617, 676, 681, 876, 925, 930, 958, 993, 994, 1052, 1070, 1075, 1105, 1149, 1185, 1559, 1576, 3337, 3353, 3358, 3362], "highest_longitudinal_frequency_at_gamma_cm-1": 3448, "frequencies_at_zone_boundary_cm-1": {"q = (0, 0, 1/2)": [59, 59, 86, 86, 103, 103, 121, 121, 163, 163, 183, 183, 205, 205, 238, 238, 274, 274, 289, 289, 315, 315, 351, 351, 418, 418, 518, 518, 580, 580, 606, 606, 615, 615, 682, 682, 913, 913, 950, 950, 994, 994, 1062, 1062, 1093, 1093, 1204, 1204, 1568, 1568, 3344, 3344, 3363, 3363], "q = (1/2, 1/2, 0)": [64, 73, 92, 115, 132, 133, 142, 144, 159, 167, 172, 199, 217, 227, 233, 252, 268, 277, 278, 289, 315, 335, 347, 349, 410, 413, 506, 514, 592, 608, 610, 617, 634, 637, 648, 656, 908, 920, 933, 963, 992, 995, 1049, 1065, 1097, 1134, 1173, 1201, 1562, 1579, 3337, 3350, 3379, 3392], "q = (1/2, 1/2, 1/2)": [65, 76, 93, 99, 114, 119, 149, 154, 159, 172, 184, 210, 220, 226, 235, 244, 256, 262, 294, 304, 311, 334, 345, 350, 411, 414, 501, 518, 593, 604, 610, 618, 625, 645, 648, 665, 892, 897, 952, 953, 991, 996, 1058, 1063, 1113, 1116, 1161, 1222, 1568, 1574, 3340, 3344, 3382, 3393], "q = (1, 0, 0) ≡ (0, 1, 0)": [92, 106, 110, 115, 136, 140, 147, 156, 161, 169, 187, 188, 208, 217, 230, 234, 268, 274, 284, 293, 318, 339, 343, 346, 408, 410, 532, 535, 573, 575, 593, 605, 616, 620, 666, 680, 873, 911, 937, 968, 992, 1001, 1048, 1071, 1123, 1166, 1167, 1169, 1568, 1589, 3347, 3359, 3361, 3368], "q = (1, 0, 1/2)": [109, 109, 124, 124, 134, 134, 143, 143, 161, 161, 191, 191, 206, 206, 243, 243, 266, 266, 291, 291, 321, 321, 345, 345, 408, 408, 534, 534, 574, 574, 598, 598, 619, 619, 674, 674, 900, 900, 950, 950, 995, 995, 1058, 1058, 1131, 1131, 1181, 1181, 1579, 1579, 3354, 3354, 3364, 3364]}, "dispersion_cm-1": {"(ζ, 0, 0)": {"ζ = 0": [0, 0, 0, 59, 108, 110, 117, 131, 171, 180, 183, 186, 222, 225, 233, 238, 240, 285, 287, 293, 337, 337, 340, 346, 414, 424, 504, 531, 569, 587, 609, 614, 617, 627, 676, 681, 925, 930, 946, 958, 993, 994, 1052, 1075, 1105, 1114, 1173, 1185, 1559, 1576, 3337, 3353, 3362, 3420], "ζ = 1/2*": [74, 76, 104, 120, 124, 140, 140, 144, 151, 160, 178, 193, 212, 236, 239, 243, 258, 259, 297, 300, 313, 335, 347, 348, 410, 415, 506, 515, 593, 596, 616, 617, 637, 639, 645, 654, 910, 919, 934, 967, 991, 995, 1050, 1075, 1119, 1134, 1169, 1179, 1562, 1579, 3335, 3350, 3380, 3398], "ζ = 1": [92, 106, 110, 115, 136, 140, 147, 156, 161, 169, 187, 188, 208, 217, 230, 234, 268, 274, 284, 293, 318, 339, 343, 346, 408, 410, 532, 535, 573, 575, 593, 605, 616, 620, 666, 680, 873, 911, 937, 968, 992, 1001, 1048, 1071, 1123, 1166, 1167, 1169, 1568, 1589, 3347, 3359, 3361, 3368]}, "(0, ζ, 0)": {"ζ = 0": [0, 0, 0, 59, 109, 109, 117, 131, 164, 173, 186, 186, 217, 225, 233, 240, 249, 281, 285, 299, 305, 340, 345, 346, 414, 424, 504, 535, 569, 578, 601, 609, 614, 625, 676, 681, 876, 925, 930, 958, 994, 1001, 1052, 1070, 1075, 1149, 1183, 1185, 1559, 1578, 3337, 3358, 3362, 3373], "ζ = 1/2*": [40, 88, 101, 105, 124, 133, 134, 151, 154, 158, 176, 180, 210, 224, 227, 257, 259, 275, 285, 296, 305, 340, 342, 347, 413, 415, 519, 535, 570, 575, 598, 607, 617, 621, 674, 679, 875, 916, 933, 966, 995, 998, 1051, 1073, 1096, 1160, 1171, 1177, 1564, 1584, 3342, 3358, 3362, 3371], "ζ = 1": [92, 106, 110, 115, 136, 140, 147, 156, 161, 169, 187, 188, 208, 217, 230, 234, 268, 274, 284, 293, 318, 339, 343, 346, 408, 410, 532, 535, 573, 575, 593, 605, 616, 620, 666, 680, 873, 911, 937, 968, 992, 1001, 1048, 1071, 1123, 1166, 1167, 1169, 1568, 1589, 3347, 3359, 3361, 3368]}, "(0, 0, ζ)": {"ζ = 0": [0, 0, 0, 59, 108, 111, 117, 131, 173, 183, 186, 194, 220, 222, 225, 233, 240, 285, 287, 295, 300, 337, 340, 357, 414, 424, 504, 531, 569, 587, 604, 609, 614, 617, 676, 686, 905, 925, 930, 958, 993, 994, 1052, 1075, 1084, 1105, 1185, 1211, 1559, 1576, 3337, 3353, 3362, 3362], "ζ = 1/4*": [38, 41, 62, 71, 100, 104, 125, 129, 168, 171, 189, 189, 206, 213, 235, 236, 252, 287, 291, 292, 298, 331, 344, 355, 415, 422, 509, 527, 572, 585, 604, 608, 614, 616, 678, 685, 909, 917, 941, 955, 994, 994, 1054, 1071, 1086, 1101, 1192, 1210, 1561, 1573, 3339, 3350, 3362, 3362], "ζ = 1/2": [59, 59, 86, 86, 103, 103, 121, 121, 163, 163, 183, 183, 205, 205, 238, 238, 274, 274, 289, 289, 315, 315, 351, 351, 418, 418, 518, 518, 580, 580, 606, 606, 615, 615, 682, 682, 913, 913, 950, 950, 994, 994, 1062, 1062, 1093, 1093, 1204, 1204, 1568, 1568, 3344, 3344, 3363, 3363]}}, "density_of_states": {"bin_width_cm-1": 200, "percent_of_modes": [22, 23, 11, 11, 11, 10, 1, 4, 0, 0, 0, 0, 0, 0, 0, 0, 7, 0]}, "mean_frequency_cm-1": 756, "mean_frequency_by_element_cm-1": {"Co": 202, "H": 1699, "S": 686, "O": 503}, "debye_temperature_of_the_mean_frequency_K": 1450, "widest_gap_cm-1": 1746, "branch_groups": [{"branches": 24, "range_cm-1": [0, 365], "kinetic_energy_percent": {"O": 63, "Co": 24}}, {"branches": 2, "range_cm-1": [408, 424], "kinetic_energy_percent": {"O": 99}}, {"branches": 2, "range_cm-1": [500, 535], "kinetic_energy_percent": {"O": 91}}, {"branches": 8, "range_cm-1": [569, 688], "kinetic_energy_percent": {"O": 63, "H": 19, "S": 17}}, {"branches": 4, "range_cm-1": [873, 969], "kinetic_energy_percent": {"H": 90}}, {"branches": 2, "range_cm-1": [989, 1001], "kinetic_energy_percent": {"O": 92}}, {"branches": 6, "range_cm-1": [1048, 1234], "kinetic_energy_percent": {"O": 56, "S": 42}}, {"branches": 2, "range_cm-1": [1559, 1589], "kinetic_energy_percent": {"H": 93}}, {"branches": 4, "range_cm-1": [3335, 3450], "kinetic_energy_percent": {"H": 94}}], "zero_point_energy_meV_per_atom": 140.5, "vibrational_free_energy_meV_per_atom": {"50 K": 140, "100 K": 139, "200 K": 132, "298 K": 120, "600 K": 55, "1000 K": -78}, "vibrational_entropy_J_per_K_mol_atoms": {"50 K": 1.0, "100 K": 3.7, "200 K": 9.6, "298 K": 14.6, "600 K": 26.4, "1000 K": 36.9}, "isochoric_heat_capacity_J_per_K_mol_atoms": {"50 K": 2.2, "100 K": 6.0, "200 K": 11.0, "298 K": 14.2, "600 K": 19.3, "1000 K": 21.8}, "isochoric_specific_heat_at_298_K_J_per_g_K": 0.737, "mean_on_site_force_constant_N_per_m": {"Co": 183, "H": 253, "S": 1223, "O": 407}, "rms_displacement_along_one_axis_at_298_K_Å": null, "rms_displacement_along_one_axis_at_0_K_Å": null, "rms_displacement_by_axis_at_298_K_Å": null}, "structure": {"cell": {"a": 6.897, "b": 7.704, "c": 7.446, "beta": 116.34}, "sites": [["Co", "4c", 0.25, 0.25, 0], ["H", "8f", 0.0856, 0.0388, 0.7045], ["S", "4e", 0, 0.408, 0.25], ["O", "4e", 0, 0.8866, 0.25], ["O", "8f", 0.0172, 0.2987, 0.0959], ["O", "8f", 0.1962, 0.4798, 0.8428]], "relaxed_in": "r²SCAN+U (U = 2.3 eV on Co)", "starting_structure": "a measured one from the Crystallography Open Database"}, "ground_state": {"method": "r²SCAN+U", "program": "dft", "energy_above_hull_meV_per_atom": 0, "magnetic_order": "antiferromagnetic"}, "notes_on_the_results": {"notes": ["No mode is imaginary at the wavevectors that were calculated. Between them the interpolation dips to 21i cm⁻¹ in a few modes, which is probably its own error. Calculated directly at q = (0, 1/4, 0), where it gave 21i, the lowest mode is 31 cm⁻¹.", "The zone's boundary is listed only where a wave doubles the cell. The softest mode there has 59% of its kinetic energy on O, 20% on Co and 20% on S. O moves furthest.", "The displacements are unsettled and may be far off, and the sums at 50 to 200 K are less sure than the rest, since they rest on the longest waves, which the interpolation makes too soft.", "The forces are those of its calculated antiferromagnetic order at 0 K.", "The dispersion's lines are in the reciprocal axes of the conventional cell, and run from Γ up to the wave that doubles the primitive cell. A point with * is interpolated, which is least sure for the lowest branches, and can make a real mode imaginary. At ζ = 0 the longitudinal modes have their shift for that direction. Here the interpolation may well make the lowest modes too soft."]}, "run_times": {"this_property": ["r²SCAN+U single point, 150 runs (spin-polarised): from 18 s (36 atoms, 36 k-points) to 4.0 min (144 atoms, 12 k-points) on 16 vCPUs (AMD EPYC), summing to 2.2 h.", "PBEsol+U single point, 3 runs (36 atoms, spin-polarised): from 11 s (36 k-points) to 21 s (120 k-points) on 16 vCPUs (AMD EPYC), summing to 44 s.", "PBEsol+U search for the lowest filling of the orbitals (36 atoms, 8 k-points, spin-polarised, light settings): 2.1 min on 4 vCPUs (AMD EPYC).", "PBEsol+U relaxation (36 atoms, 36 k-points, spin-polarised, 7 steps): 18 s on 16 vCPUs (AMD EPYC).", "PBEsol+U single point with band energies, 2 runs (36 atoms, 120 k-points, spin-polarised): 31 s (bands at 74 k-points) and 31 s (bands at 39 k-points) on 16 vCPUs (AMD EPYC).", "PBEsol+U DFPT permittivity and Born charges with their ground state (36 atoms, 36 k-points, further k-points of its own for the field's response, spin-polarised): 1.7 min on 16 vCPUs (AMD EPYC).", "phonopy, phonon spectrum and thermal properties from given force constants (18 atoms): 19 s on 4 vCPUs (Intel Xeon).", "phonopy, phonon density of states from given force constants (18 atoms): 7 s on 4 vCPUs (Intel Xeon).", "phonopy, phonon dispersion from given force constants (18 atoms): 2 s on 4 vCPUs (Intel Xeon).", "Together these used 36 vCPU-hours."]}}